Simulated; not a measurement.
{"formula": "Zn3TeO6", "space_group": "C2/c", "property": "band gap under pressure", "method": {"name": "r²SCAN, from cells of slightly less and more volume with the shape and atoms relaxed, at 0 K", "program": "dft", "known_error": "In our tests of r²SCAN on nine mostly stiff crystals without moments, the gap's dE/d ln V was on average 1.0 eV from the measured one and its dE/dP 7 meV per GPa, though a soft crystal's error per GPa can be many times that."}, "notes": ["The slopes leave out spin–orbit coupling, which can change them.", "The remaining notes are on the crystal's structure and ground state.", "A real form can lie above another if it is made at high pressure or temperature. DFT can also misrank two forms, as r²SCAN puts rutile above anatase, and hcp Co above bcc.", "The gap of an oxide of Zn, Cd, In or tetravalent Sn in r²SCAN is often half the real one."], "caution": "The crystal's structure or ground state is in some doubt; see the notes after the results.", "structure": {"cell": {"a": 14.878, "b": 8.848, "c": 10.352, "beta": 93.03}, "sites": [["Zn", "4e", 0, 0.2006, 0.25], ["Zn", "8f", 0.0263, 0.3498, 0.5507], ["Zn", "8f", 0.1367, 0.1383, 0.7575], ["Zn", "8f", 0.1626, 0.2652, 0.0576], ["Zn", "8f", 0.2036, 0.1384, 0.4265], ["Te", "4a", 0, 0, 0], ["Te", "8f", 0.1641, 0.4978, 0.3039], ["O", "8f", 0.0708, 0.0215, 0.1583], ["O", "8f", 0.0715, 0.1603, 0.9288], ["O", "8f", 0.0733, 0.1639, 0.4396], ["O", "8f", 0.0729, 0.4978, 0.9277], ["O", "8f", 0.1004, 0.343, 0.2035], ["O", "8f", 0.1094, 0.3423, 0.7], ["O", "8f", 0.2249, 0.3456, 0.9031], ["O", "8f", 0.2368, 0.3493, 0.3985], ["O", "8f", 0.2421, 0.0194, 0.8202]], "relaxed_in": "r²SCAN", "starting_structure": "a measured one from the Crystallography Open Database"}, "values": {"gap_slope_with_pressure_meV_per_GPa": 39.2, "gap_slope_with_log_volume_eV": -5.26, "least_direct_gap_slope_with_log_volume_eV": -4.81, "hydrostatic_bulk_modulus_GPa": 134}, "ground_state": {"method": "r²SCAN", "program": "dft", "energy_above_hull_meV_per_atom": 6, "band_gap_eV": 1.97, "band_gap_with_spin_orbit_eV": 1.97, "magnetic_order": "none"}, "notes_on_the_results": {"notes": ["With 2% less and more volume (steps of 0.02 in ln V), and the shape and atoms relaxed, the pressure changes by +2.76 and −2.61 GPa, which is a bulk modulus of 134 GPa. Each 1% of volume changes a by 0.38%, b by 0.21% and c by 0.40%, and the angles too.", "The r²SCAN gap changes by +109 meV when squeezed and by −102 meV when stretched, so dE/d ln V is −5.26 eV and dE/dP is 39.2 meV per GPa.", "The least direct gap changes by +92 meV when squeezed and by −100 meV when stretched, so its dE/d ln V is −4.81 eV and its dE/dP is 35.9 meV per GPa.", "The remaining notes are on the crystal's structure and ground state.", "The crystal lies 6 meV per atom above another structure of this formula, one built by analogy with a form of Zn₂CoTeO₆, in space group C2/c too but with its atoms arranged differently."]}, "run_times": {"this_property": ["r²SCAN relaxation in a fixed cell, 7 runs (60 atoms, 60 k-points): from 23 s (1 step) to 87 s (5 steps) on 16 vCPUs (AMD EPYC), summing to 7.0 min.", "r²SCAN single point with band energies, 3 runs (60 atoms, 18 k-points, bands at 27 k-points): 20 to 24 s each on 16 vCPUs (AMD EPYC), summing to 65 s.", "Together these used 2.2 vCPU-hours."]}}